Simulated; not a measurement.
{"material": "arsenene on BiClTe", "family": "stacked monolayers of unlike semiconductors", "design": {"first": "BiClTe", "second": "arsenene"}, "what": "The band offsets of one monolayer on another. The barrier for an electron is the second sheet's conduction edge less the first's, and for a hole the first's valence edge less the second's. Where a sheet's two faces are of different elements, the one named last faces the other sheet. A polar sheet's free structure may be given either way up. No sheet's stability was tested. Structures are Cartesian, in Å.", "method": "The programs are VASP 6.6.1 (our patched build r9) and our DFT code, both without spin polarisation. Each free sheet is relaxed in r²SCAN+rVV10 in VASP, within its structure type, after a rough relaxation in PBEsol. Its band edges against the vacuum are from HSE06 in VASP, plus a shift by spin–orbit coupling. Its r²SCAN edges, which are given for comparison, are also VASP's, without the coupling. For BiClTe, the spin–orbit shift is the difference between HSE06's bands with and without the coupling, in our DFT code. That sheet's bands are then interpolated onto a finer k-mesh, with the help of r²SCAN's bands with the coupling, also from our DFT code. The rise in the vacuum level across BiClTe is from HSE06 in VASP, plus what the coupling adds to it in our DFT code's HSE06. For arsenene, the spin–orbit shift is from r²SCAN in VASP. A slightly strained common cell gives the spacing, the binding and the dipole that joining makes, which is added to the offsets. The stack is relaxed in r²SCAN+rVV10 in VASP, with no dipole correction. Its binding and dipole are from single points in r²SCAN+rVV10 in our DFT code, with a dipole correction and without spin–orbit coupling. The common cell stands for a twisted or incommensurate stack, on which the spacing and binding depend. The sheets' mixing of states and screening of each other are left out, as are excitons, and an alloy is one ordered cell. The check against measurements used only VASP, with spin–orbit shifts from r²SCAN, so the steps in our DFT code are untested against measurement.", "check_against_measurements": {"summary": "No barrier for electrons was scored against a measurement in this family. Five between dichalcogenides of Mo, W or Pt were missed by 0.07 eV on average (Baranowski 2017, Li 2021, Catanzaro 2023, Zhao 2024, Zhang 2025). The one that was found for another sheet, from MoS₂ into BN, is converted from two measurements for holes that disagree (Xing 2020, Huberich 2026), and the calculation is 1.3 eV under their mean. The barrier for holes failed its check, mostly through doubtful measurements that it missed by up to 2.8 eV, as from WSe₂ into SnS₂ (Zribi 2019). It was 0.4 to 0.5 eV too small into BN from three dichalcogenides (Ulstrup 2019, Sushko 2020, Magorrian 2022), and 0.4 too large from MoSe₂ into PbI₂ (Xiao 2020). From WS₂ into GaS it is 0.97 eV, against 0.58 for stoichiometric GaS and 0.92 for a sulphur-poor film (Lu 2021). The least change below is a guess from those misses. No binding energy was checked.", "properties": {"barrier for electrons": {"bar": "unchecked", "least_change_taken_as_resolved": "0.6 eV"}}, "failed": {"barrier for holes": "an error in a change of 1.12 eV, against a bar of 0.35 and 1.07 for predicting no change, mostly through three doubtful measurements among nine"}}, "caution": "Some of these results are doubtful; see the notes after them.", "first": {"name": "BiClTe", "formula": "BiTeCl", "structure_type": "octahedra, like CdI₂", "edges_against_the_facing_vacuum_eV": {"r2SCAN": {"valence": -6.131, "conduction": -3.958}, "HSE06": {"valence": -6.347, "conduction": -3.876}, "HSE06_with_spin_orbit_shift": {"valence": -5.883, "conduction": -4.546}}, "edges_in_this_cell's_zone": ["Γ", "Γ"], "gap_eV": 1.337, "least_direct_gap_eV": 1.337, "vacuum_rise_from_far_to_facing_side_eV": -1.3, "before_relaxing": {"symbols": ["Cl", "Bi", "Te"], "cell": [[3.7752, 0.0, 0.0], [-1.8876, 3.269419, 0.0], [0.0, 0.0, 17.550974]], "positions": [[0.0, 2.179613, 7.0], [0.0, 0.0, 8.489593], [1.8876, 1.089806, 10.550974]]}, "relaxed": {"symbols": ["Cl", "Bi", "Te"], "cell": [[4.247868, 0.0, 0.0], [-2.123934, 3.678762, 0.0], [0.0, 0.0, 17.38931]], "positions": [[-0.0, 2.452508, 7.0], [-0.0, 0.0, 8.623537], [2.123934, 1.226254, 10.38931]]}}, "second": {"name": "arsenene", "formula": "As", "structure_type": "a buckled honeycomb", "edges_against_the_facing_vacuum_eV": {"r2SCAN": {"valence": -5.662, "conduction": -3.724}, "HSE06": {"valence": -5.839, "conduction": -3.596}, "HSE06_with_spin_orbit_shift": {"valence": -5.713, "conduction": -3.596}}, "edges_in_this_cell's_zone": ["Γ", "0.68 Å⁻¹ from Γ"], "gap_eV": 2.117, "least_direct_gap_eV": 2.726, "vacuum_rise_from_far_to_facing_side_eV": 0.0, "before_relaxing": {"symbols": ["As", "As"], "cell": [[3.5224, 0.0, 0.0], [-1.7612, 3.050488, 0.0], [0.0, 0.0, 15.236379]], "positions": [[0.0, 0.0, 7.0], [0.0, 2.033659, 8.236379]]}, "relaxed": {"symbols": ["As", "As"], "cell": [[3.564019, 0.0, 0.0], [-1.78201, 3.086531, 0.0], [0.0, 0.0, 15.377451]], "positions": [[0.0, 0.0, 7.0], [0.0, 2.057687, 8.377451]]}}, "alignment": "type II, with electrons in BiClTe and holes in arsenene, 1.12 eV apart", "barriers_from_first_into_second_eV": {"electron": 0.999, "hole": -0.22}, "stack": {"principal_strains": [[-0.0155, -0.0155], [0.0162, 0.0162]], "spacing_A": 3.653, "rigid_binding_meV_per_A2": 11.71, "rise_of_second_sheet_by_the_dipole_eV": 0.05, "before_relaxing": {"symbols": ["Cl", "Bi", "Te", "Cl", "Bi", "Te", "Cl", "Bi", "Te", "As", "As", "As", "As", "As", "As", "As", "As"], "cell": [[7.24369, 0.0, 0.0], [-3.621845, 6.273219, 0.0], [0.0, 0.0, 22.249761]], "positions": [[2.414564, 4.182146, 7.0], [0.0, 4.182146, 8.623537], [1.207282, 2.091073, 10.38931], [2.414563, 0.0, 7.0], [0.0, 0.0, 8.623537], [-2.414563, 4.182146, 10.38931], [-1.207282, 2.091073, 7.0], [3.621845, 2.091073, 8.623537], [4.829127, 0.0, 10.38931], [-1.500922, 3.306609, 15.249761], [0.31, 2.261073, 13.87231], [2.120923, 3.306609, 15.249761], [3.931845, 2.261073, 13.87231], [0.31, 0.17, 15.249761], [-1.500923, 5.397682, 13.87231], [3.931845, 0.17, 15.249761], [2.120922, 5.397682, 13.87231]]}, "relaxed": {"symbols": ["Cl", "Bi", "Te", "Cl", "Bi", "Te", "Cl", "Bi", "Te", "As", "As", "As", "As", "As", "As", "As", "As"], "cell": [[7.24369, 0.0, 0.0], [-3.621845, 6.273219, 0.0], [0.0, 0.0, 22.471288]], "positions": [[2.409253, 4.186472, 7.0], [-0.001385, 4.182522, 8.657348], [1.216806, 2.089335, 10.449983], [2.412388, -0.006407, 7.000083], [-0.000454, -0.001445, 8.656602], [-2.419162, 4.175984, 10.458001], [6.041933, 2.091765, 7.000161], [3.621006, 2.090344, 8.654714], [4.822165, 0.006259, 10.455221], [-1.509764, 3.313714, 15.470856], [0.300086, 2.264798, 14.117194], [2.123959, 3.30158, 15.470262], [3.931596, 2.258965, 14.098607], [0.313736, 0.168934, 15.471288], [-1.494245, 5.403661, 14.105085], [3.93834, 0.172267, 15.468044], [2.126659, 5.391637, 14.109561]]}}, "notes_on_the_results": {"warnings": ["One barrier is too near zero for this method to settle the type of alignment."]}, "run_times": ["HSE06 bands of a free sheet in our DFT code, on 12×12 k-points (3 atoms): 20 s on 16 vCPUs (Intel Xeon).", "HSE06 bands of a free sheet with spin–orbit coupling in our DFT code, on 12×12 k-points (3 atoms): 348 s on 16 vCPUs (Intel Xeon).", "r²SCAN bands of a free sheet with spin–orbit coupling in our DFT code, on 24×24 k-points (3 atoms): 67 s on 16 vCPUs (AMD EPYC).", "single point in r²SCAN+rVV10, in our DFT code, 3 runs (8 to 17 atoms): 7 to 17 s each on 8 vCPUs (AMD EPYC, Intel Xeon)."]}